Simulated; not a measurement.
{"formula": "BiAuSnTe3", "space_group": "P2_1/m", "property": "band gap", "method": {"name": "HSE06, without phonons or spin–orbit coupling, but for the values that name the coupling", "program": "dft", "known_error": "In our tests on 56 compounds of Tl, Pb or Bi, HSE06 without spin–orbit coupling missed the measured gap by 0.5 eV on average, and was usually too wide."}, "notes": ["HSE06's band edges were sought on its k-mesh, at points where the ground state's bands lie at or near their edges, and where its own levels pointed to a narrower gap. So a place that symmetry doesn't fix is usually taken from those bands, and is only rough.", "The change that spin–orbit coupling makes to the gap is from HSE06 made self-consistent with it.", "In our tests on 16 gaps under 4 eV, HSE06 with the coupling was 0.2 eV narrower than measured on average, and it can be 1 eV narrower in an ionic crystal.", "Coordinates of k are in the reciprocal axes of the conventional cell.", "The remaining notes are on the crystal's structure and ground state.", "The ground state's two gaps alone don't show whether spin–orbit coupling has inverted the bands."], "caution": "Some of these results are doubtful; see the notes after them.", "structure": {"cell": {"a": 8.529, "b": 4.341, "c": 10.148, "beta": 100.59}, "sites": [["Bi", "2e", 0.1686, 0.25, 0.1405], ["Au", "2e", 0.5712, 0.25, 0.5833], ["Sn", "2e", 0.6773, 0.25, 0.3076], ["Te", "2e", 0.0889, 0.25, 0.8383], ["Te", "2e", 0.2207, 0.25, 0.4687], ["Te", "2e", 0.5674, 0.25, 0.8553]], "relaxed_in": "r²SCAN+rVV10", "starting_structure": "a calculated one from the Alexandria database"}, "values": {"band_gap_eV": 0.88, "gap_type": "indirect", "valence_top_at": "near k = (0.1, 0.06, −0.12)", "conduction_bottom_at": "near k = (0.29, 0.38, −0.55)", "least_direct_gap_eV": 1.19, "least_direct_gap_at": "near k = (0.01, 0.05, −0.02)", "band_gap_with_spin_orbit_eV": 0.56, "least_direct_gap_with_spin_orbit_eV": 0.72}, "ground_state": {"method": "r²SCAN+rVV10", "program": "dft", "energy_above_hull_meV_per_atom": 89, "band_gap_eV": 0.64, "band_gap_with_spin_orbit_eV": 0.42, "magnetic_order": "none"}, "notes_on_the_results": {"notes": ["In so narrow a gap the coupling may have inverted the bands, which this calculation doesn't check.", "The remaining notes are on the crystal's structure and ground state.", "Started from a learned potential's guess instead, DFT relaxes the crystal into another form, with space group P2_1/m and 31.38 Å³ per atom, which is 18 meV per atom lower, and which the energy above the hull doesn't count."]}, "run_times": {"this_property": ["HSE06 single point with band energies, 3 runs (12 atoms): from 27 s (12 k-points, bands at 13 k-points) to 47 s (50 k-points, bands at 12 k-points) on 16 vCPUs (AMD EPYC), summing to 1.9 min.", "HSE06+SOC single point with band energies (12 atoms, 30 k-points, bands at 4 k-points): 2.5 min on 32 vCPUs (AMD EPYC).", "Together these used 1.8 vCPU-hours."]}}